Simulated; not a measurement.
{"formula": "La3Si2O8Cl", "space_group": "C2/c", "property": "Seebeck coefficient against doping and temperature", "of": {"carriers": "holes"}, "method": {"name": "Boltzmann equation at a constant relaxation time, on HSE06's bands with spin–orbit coupling, as our own script fitted them to its levels and r²SCAN's", "program": "The DFT code and BoltzTraP2 26.3.1", "known_error": "In our only tests with gaps over 1 eV in r²SCAN, on three oxides and TiCoSb, whose gaps reach 2.2 eV, it fell short of all 14 measured coefficients, typically by a third."}, "notes": ["BoltzTraP2 interpolated the bands from 87 k-points that symmetry leaves distinct, and misses further points near the edges by about 3 meV.", "Each mass is that of one parabolic band with as many holes and the same conductivity or Seebeck coefficient.", "The values without an axis are for grains of all orientations side by side. In so low a symmetry the axes are the conductivity's principal ones, which are found anew at each doping and temperature.", "While one sign of carrier conducts, the coefficient depends on how the relaxation time changes with energy, and not on its length. The second set of values has scattering in proportion to the density of states, which in doped crystals missed measurements by more, nearly always falling short, and sometimes had the wrong sign.", "Doping only moves the Fermi level in the static crystal's bands, which is crude at 10²¹ per cm³. Phonon drag and polarons are left out, and whether the crystal can be so doped or so heated isn't calculated.", "The remaining notes are on the crystal's structure and ground state.", "The gap in r²SCAN is typically 20 to 30% too narrow, by our tests."], "caution": "Some of these results are doubtful; see the notes after them.", "structure": {"cell": {"a": 14.547, "b": 6.53, "c": 8.855, "beta": 98.39}, "sites": [["La", "4e", 0, 0.0676, 0.25], ["La", "8f", 0.1849, 0.3963, 0.67], ["Si", "8f", 0.1583, 0.0557, 0.0265], ["O", "8f", 0.0789, 0.1209, 0.5323], ["O", "8f", 0.145, 0.2354, 0.1467], ["O", "8f", 0.1545, 0.1175, 0.8486], ["O", "8f", 0.2412, 0.4435, 0.4187], ["Cl", "4e", 0, 0.5257, 0.25]], "relaxed_in": "r²SCAN", "starting_structure": "a measured one from the Crystallography Open Database"}, "values": {"seebeck_coefficient_microvolt_per_K": null}, "ground_state": {"method": "r²SCAN", "program": "dft", "energy_above_hull_meV_per_atom": 0, "magnetic_order": "none"}, "notes_on_the_results": {"notes": ["The fit to HSE06's levels misses by more than our check allows. So the figures are only a guide, and aren't counted as this crystal's values.", "The bands are r²SCAN's, corrected by a fit to HSE06's own levels at 60 k-points. Near the edges the fit misses a point that is left out of it by about 32 meV, on average.", "The bands have a gap of 6.95 eV, against a gap of 5.21 eV in r²SCAN with spin–orbit coupling. HSE06 places f bands only roughly, so these results would be unreliable if the narrow f bands of La lay near a band edge, which this calculation doesn't tell.", "Within 0.3 eV of their top, the valence bands have maxima at Γ (one valley), at a point near k = (1, 0.33, 0) (2 valleys, 0.02 eV lower), at Γ (one valley, 0.06 eV lower), at a point near k = (0, 0.3, 0) (one valley, 0.19 eV lower) and further off at other points. Here k is in the reciprocal axes of the conventional cell. Near the conduction band's bottom the fit misses one of HSE06's own levels by 58 meV. Valleys with a barrier of under 15 meV between them count as one.", "The highest power factor is sought among the dopings of 10¹⁷ to 10²¹ per cm³ that give the coefficient the carriers' own sign, and leave the Fermi level within 0.5 eV of the gap. At 900 K it is still rising at one of those limits."]}, "run_times": {"this_property": ["r²SCAN+SOC single point with band energies, 6 runs (28 atoms, 30 k-points): from 17 s (bands at 12 k-points) to 62 s (bands at 37 k-points) on 16 vCPUs, summing to 4.3 min.", "Gaussian-process model of a hybrid's correction to the bands, 5 runs: 1 to 3 s each on 4 vCPUs (AMD EPYC), summing to 9 s.", "HSE06+SOC single point with band energies, 9 runs (28 atoms, 15 k-points, bands at 6 k-points, light settings): 1.9 to 3.6 min each on 32 vCPUs (Intel Xeon), summing to 27 min.", "BoltzTraP2, band interpolation and Boltzmann transport (28 atoms, 48 bands, 87 irreducible k-points): 8 s on 4 vCPUs (AMD EPYC).", "BoltzTraP2, band interpolation and search for valleys (28 atoms, 48 bands, 87 irreducible k-points): 2 s on 4 vCPUs (AMD EPYC).", "Together these used 15 vCPU-hours."]}}